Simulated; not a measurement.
{"material": "amorphous Fe₅₉Cr₂₅B₁₁Si₅", "nominal_atomic_percent": {"B": 11.0, "Cr": 25.0, "Fe": 59.0, "Si": 5.0}, "how_its_cells_were_made": "The learned potential PET-OMat-S 1.0 cooled 4 melts of about 99 atoms (starting temperature 2400 to 2500 K) at 67 to 70 K/ps, with its pressure corrected to DFT's, to 45% of their starting temperature, and then to 300 K in a few ps. VASP, in r²SCAN at one k-point, with collinear spin from a ferromagnetic start, then relaxed each glass's atoms and volume at 0 K. So fast a quench leaves more disorder than a real glass has, and the composition may really crystallise or unmix.", "cell": "Number 3 of 3. One cell's values scatter about the glass's.", "atoms_in_the_cell": {"B": 10, "Cr": 25, "Fe": 58, "Si": 5}, "structure": {"method": "A learned potential's quench, relaxed in r²SCAN by VASP.", "cubic_cell_side_angstrom": 10.454, "positions_angstrom": {"B": [[3.61, 10.28, 6.4], [3.56, 4.75, 2.89], [8.37, 10.42, 8.72], [4.2, 0.78, 9.63], [7.88, 9.11, 4.61], [9.5, 2.16, 7.19], [0.64, 4.09, 5.6], [10.3, 4.08, 9.73], [3.15, 6.12, 5.39], [1.15, 0.86, 4.59]], "Cr": [[0.76, 7.95, 0.13], [1.55, 5.73, 6.93], [6.36, 1.03, 9.27], [3.06, 8.03, 6.51], [7.64, 5.65, 1.37], [0.51, 2.66, 3.77], [2.43, 0.75, 8.14], [1.46, 0.67, 2.48], [9.27, 5.65, 5.95], [6.74, 3.1, 5.06], [5.13, 0.96, 5.1], [10.17, 0.22, 7.54], [4.65, 8.23, 2.32], [3.92, 5.42, 7.09], [2.79, 9.54, 0.02], [9.04, 2.05, 9.38], [4.86, 2.03, 0.95], [2.73, 6.43, 0.88], [10.38, 5.65, 0.71], [3.65, 4.04, 0.92], [0.78, 2.99, 0.94], [8.35, 4.82, 9.27], [3.0, 1.58, 5.08], [9.77, 10.4, 4.67], [0.35, 0.17, 10.01]], "Fe": [[0.01, 6.28, 8.68], [5.86, 9.42, 3.85], [6.46, 5.4, 6.72], [1.12, 2.48, 8.98], [6.81, 8.04, 0.84], [3.91, 2.9, 9.15], [8.4, 2.22, 3.25], [5.61, 10.08, 0.73], [4.96, 7.37, 5.01], [1.5, 4.8, 2.55], [0.96, 6.16, 4.7], [9.65, 4.83, 3.29], [5.38, 7.32, 7.72], [6.87, 8.85, 8.93], [6.21, 1.21, 2.91], [2.59, 4.2, 4.78], [10.34, 4.0, 7.66], [5.23, 5.84, 1.93], [7.54, 1.25, 7.14], [2.34, 8.79, 2.22], [2.42, 3.36, 7.13], [4.98, 5.14, 4.43], [8.14, 9.33, 6.74], [9.25, 3.08, 5.3], [6.62, 3.68, 2.39], [3.93, 0.46, 2.61], [4.74, 7.74, 10.24], [6.58, 6.29, 9.61], [8.02, 9.86, 2.62], [7.28, 7.38, 5.63], [10.38, 9.37, 2.23], [7.4, 5.27, 4.16], [3.02, 6.73, 3.49], [4.69, 1.35, 7.42], [7.45, 0.65, 4.91], [2.81, 7.05, 8.87], [8.2, 6.98, 7.85], [1.44, 8.89, 8.25], [10.39, 8.04, 6.44], [4.65, 2.94, 3.53], [9.3, 7.67, 4.14], [2.6, 1.54, 0.31], [3.41, 9.44, 4.44], [1.58, 10.06, 6.05], [7.4, 1.6, 0.94], [0.8, 2.0, 6.22], [1.94, 4.77, 9.38], [8.4, 9.87, 0.27], [6.24, 3.78, 10.4], [8.85, 3.56, 1.17], [4.36, 9.44, 8.49], [4.48, 5.39, 9.48], [7.04, 7.44, 3.18], [5.93, 3.42, 8.04], [0.68, 7.06, 2.51], [5.65, 9.44, 6.4], [9.7, 1.19, 1.65], [2.64, 2.75, 2.59]], "Si": [[9.01, 7.67, 1.54], [8.05, 3.63, 7.2], [1.11, 8.6, 4.31], [9.53, 8.61, 8.85], [4.53, 3.33, 6.04]]}}, "density": {"method": "The volume that VASP's r²SCAN gave after the learned potential's quench.", "known_error": "Against 31 measured amorphous metals it was 3% high on average, and its root-mean-square error in a change was 9%.", "g_per_cm3": 6.96}}